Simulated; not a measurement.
{"formula": "NaCeCuTe3", "space_group": "Cmcm", "property": "effective masses", "method": {"name": "r²SCAN+rVV10 without spin–orbit coupling or phonons, as the bare bands' conductivity masses, averaged over each edge's carriers at 300 K", "program": "The DFT code and BoltzTraP2 26.3.1"}, "notes": ["A carrier's mass is the harmonic mean over directions.", "The distance to the next band is the least at one k-point, among the states within 0.1 eV of the edge.", "A density-of-states mass gives the effective density of states at 300 K, and can lie under the conductivity mass where a band isn't parabolic.", "Spin–orbit coupling on its heavy atoms can change the masses markedly.", "Values are capped at 50 mₑ. A heavier mass is only rough, and the interpolation's noise can make it far too light.", "Coordinates of k are in the reciprocal axes of the conventional cell.", "The remaining notes are on the crystal's structure and ground state.", "r²SCAN leaves the 4f electron of trivalent Ce at the Fermi level, which can make an insulator a metal. A partly filled 4f shell has several states in r²SCAN, and a calculation can end in one that is up to 0.1 eV per atom above the lowest.", "r²SCAN+rVV10 puts Cu's and Ag's filled d levels too high, so such a compound's gap is typically 0.6 to 1.1 eV too narrow, and can close.", "With spin–orbit coupling a gap in r²SCAN+rVV10 is usually too narrow, so it needn't be nearer the real one than the gap without."], "caution": "Some of these results are doubtful; see the notes after them.", "structure": {"cell": {"a": 4.293, "b": 14.34, "c": 11.398}, "sites": [["Na", "4c", 0, 0.2425, 0.25], ["Ce", "4a", 0, 0, 0], ["Cu", "4c", 0, 0.5258, 0.25], ["Te", "4c", 0, 0.9176, 0.25], ["Te", "8f", 0, 0.3594, 0.5734]], "relaxed_in": "r²SCAN+rVV10", "starting_structure": "a calculated one from the Alexandria database"}, "values": {"electron_mass_mₑ": 49, "electron_masses_by_direction_mₑ": {"along a": 19, "along c": "over 50", "along b": "over 50"}, "electron_density_of_states_mass_mₑ": 30, "effective_density_of_conduction_states_at_300_K_per_cm3": 4.1e+21, "conduction_bottom_at": "zone-boundary point k = (0, 1, 0)", "distance_to_the_next_conduction_band_eV": 0.0, "hole_mass_mₑ": 1.4, "hole_masses_by_direction_mₑ": {"along a": 0.59, "along c": 3.0, "along b": 12}, "hole_density_of_states_mass_mₑ": 3.7, "effective_density_of_valence_states_at_300_K_per_cm3": 1.8e+20, "valence_top_at": "zone-boundary point k = (0, 1, 0)", "distance_to_the_next_valence_band_eV": 0.0}, "ground_state": {"method": "r²SCAN+rVV10", "program": "dft", "energy_above_hull_meV_per_atom": 43, "magnetic_order": "none"}, "notes_on_the_results": {"notes": ["Electrons, whose edge lies at the zone-boundary point k = (0, 1, 0): 19.3 mₑ along a, 140 along c and 420 along b, with a harmonic mean of 48.6. Their density-of-states mass, with all bands and valleys, is 30.0 mₑ. At the edge's own wavevector, the next band lies 0.01 eV higher. Among the states within 0.1 eV of the edge, that vertical distance falls to zero.", "HSE06 puts the conduction bottom near k = (0.33, 1, 0), so the electrons' masses may differ from these.", "With spin–orbit coupling the valence top is at Γ, so the holes' masses may differ from these.", "The gap of these bands, 0.55 eV, is well under HSE06's with spin–orbit coupling, 0.93, so their edges may be other states than the real ones, or have other shapes.", "The conduction band may be cerium's 4f, which r²SCAN misplaces.", "The remaining notes are on the crystal's structure and ground state.", "Its Ce comes out tetravalent, with no moment, which is doubtful in a compound without N, O, F or Cl: in our tests Ce was trivalent in all 30 such compounds that had a gap and a measured structure, though most of their formulas ask for that. So the real crystal, if it exists, may have moments on Ce, and then a narrower gap or none, whatever the method's usual error."], "on_the_method": {"known_error": "We have no test on bands as narrow as its electrons', whose masses depend strongly on the functional, and whose real carriers often hop as small polarons."}}, "run_times": {"this_property": ["r²SCAN+rVV10 single point with band energies, 5 runs (12 atoms, 80 k-points): from 9 s (bands at 40 k-points) to 19 s (bands at 320 k-points) on 16 vCPUs (AMD EPYC), summing to 74 s.", "r²SCAN+rVV10 single point with band energies (12 atoms, 80 k-points, bands at 1 k-point): 28 s on 4 vCPUs (Intel Xeon).", "BoltzTraP2, band interpolation and Boltzmann transport (12 atoms, 20 bands, 439 irreducible k-points): 12 s on 4 vCPUs (Intel Xeon).", "Together these used 22 vCPU-minutes."]}}